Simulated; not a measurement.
{"formula": "PdPt3Si4", "space_group": "Pm", "property": "electric field gradients and quadrupole couplings", "method": {"name": "r²SCAN", "program": "our DFT code", "known_error": "These runs use's own PAW data, which differ from the ground state's."}, "notes": ["The gradients are for atoms at rest. Vzz is the tensor's principal value of largest size. A coupling is the size of eQVzz/h, for the isotope's tabulated quadrupole moment Q (Stone, IAEA, INDC(NDS)-0833, 2021). A site's number counts its element's sites in the structure's order.", "Spin–orbit coupling is left out, which can move the gradients at and beside Pt. In our tests it moved some heavy elements' by next to nothing, and Bi's in Bi₂Se₃ by over half."], "caution": "Some of these results are doubtful; see the notes after them.", "structure": {"cell": {"a": 5.596, "b": 3.58, "c": 5.991, "beta": 89.94}, "sites": [["Pd", "1a", 0, 0, 0], ["Pt", "1a", 0.5002, 0, 0.1085], ["Pt", "1b", 0.494, 0.5, 0.4984], ["Pt", "1b", 0.9927, 0.5, 0.6158], ["Si", "1a", 0.3171, 0, 0.724], ["Si", "1a", 0.8183, 0, 0.3866], ["Si", "1b", 0.1781, 0.5, 0.2259], ["Si", "1b", 0.6722, 0.5, 0.8857]], "relaxed_in": "r²SCAN", "starting_structure": "a guess, made by putting other elements into another crystal's structure, and relaxing or resizing it with learned potentials"}, "values": {"sites": {"Pd": {"Vzz_1e21_V_per_m2": 3.11, "asymmetry": 0.54, "isotope": "105Pd", "quadrupole_coupling_size_MHz": 49.6, "highest_NQR_line_MHz": 14.2}, "Pt1": {"Vzz_1e21_V_per_m2": 6.75, "asymmetry": 0.29, "Vzz_axis": "along b"}, "Pt2": {"Vzz_1e21_V_per_m2": -4.18, "asymmetry": 0.96, "Vzz_axis": "towards a neighbouring Si"}, "Pt3": {"Vzz_1e21_V_per_m2": -5.63, "asymmetry": 0.82, "Vzz_axis": "at 44° to its shortest bond (to Si)"}, "Si1": {"Vzz_1e21_V_per_m2": -2.63, "asymmetry": 0.76}, "Si2": {"Vzz_1e21_V_per_m2": -2.85, "asymmetry": 0.75}, "Si3": {"Vzz_1e21_V_per_m2": -2.92, "asymmetry": 0.7}, "Si4": {"Vzz_1e21_V_per_m2": -3.11, "asymmetry": 0.94}}}, "ground_state": {"method": "r²SCAN", "program": "our DFT code", "energy_above_hull_meV_per_atom": 0, "magnetic_order": "none"}, "notes_on_the_results": {"notes": ["By Löwdin's projections in our DFT code, Pt1's d orbitals hold 8.94 electrons, and dxy + dx²−y² − (dxz + dyz)/2 − dz² is −0.02, with z along the axis of Vzz; Pt2's d orbitals hold 8.94 electrons, and dxy + dx²−y² − (dxz + dyz)/2 − dz² is +0.05, with z along the axis of Vzz; Pt3's d orbitals hold 8.95 electrons, and dxy + dx²−y² − (dxz + dyz)/2 − dz² is +0.03, with z along the axis of Vzz. These counts move charge from anions to cations, so they compare only between sites with like neighbours, and to about 0.03 electron. A positive imbalance makes Vzz more positive, but uneven p orbitals, which aren't counted, often outweigh it.", "The gradient at Pd, Pt1, Pt2 and Pt3 is what is left of large parts that cancel. In our repeats of gradients over 0.3 × 10²¹ V/m² that passed our other checks, our DFT code's and VASP's sizes differed by over a quarter at 3 of 36 sites of Pd.", "At Pd, Si1, Si2, Si3 and Si4, a coarser mesh of k-points may change the gradient by up to a quarter, or by 0.04 × 10²¹ V/m² where it is small.", "We haven't compared a gradient at Pt1, Pt2 and Pt3 with measurement, so the known error doesn't cover it.", "Where the asymmetry is near 1, Vzz's sign and axis say little."]}, "run_times": {"this_property": ["Our DFT code, r²SCAN single point with electric field gradients (8 atoms, 3,200 k-points): 73 s on 16 vCPUs (Intel Xeon).", "Our DFT code, r²SCAN single point with electric field gradients on a coarser k-mesh as a check (8 atoms, 1,512 k-points): 2.8 min on 4 vCPUs (Intel Xeon).", "Our DFT code, r²SCAN single point (8 atoms, 720 k-points): 19 s on 16 vCPUs (AMD EPYC).", "Together these used 36 vCPU-minutes."]}}